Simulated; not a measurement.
{"formula": "La2Pt3Ga2", "space_group": "Cmcm", "property": "optical response and colour of a metal", "method": {"name": "r²SCAN", "program": "dft", "known_error": "In our tests on 21 metals, its reflectance near 633 nm missed the measured one by 4 percentage points in the median, but by 19 to 28 in copper, TiN and AuAl₂, and in an earlier test by 38 in VN."}, "notes": ["The spectrum is that of independent particles, without local fields or spin–orbit coupling. The free electrons' damping isn't calculated, but taken as 0.1 eV. The transitions between bands are smeared by 0.1 eV, and their lifetimes, which would smooth peaks and dips, are left out.", "A reflectance is a flat surface's at normal incidence, and the colour is that of its mirror reflection in daylight. They and ε are means over polarisations. The film is free-standing and has that mean ε, and the sunlight is AM1.5G. The sphere is far smaller than the wavelength, and a value for a range is a mean over photon energy. The dip is the lowest clear local minimum from 390 to 750 nm, and its place is only rough.", "r²SCAN misplaces the f levels of La, so the transitions from or to them are unreliable.", "The lowest plasmon is taken as the first energy at which ε₁ rises through zero with an ε₂ under 2, or under 5 if that zero is sharp. The strongest peak of energy loss can lie far higher. Over 8 eV ε₁ often grazes zero, so the plasmon can be many eV wide, and another zero could have counted. Its energy hasn't been tested against measurement."], "structure": {"cell": {"a": 4.14, "b": 19.302, "c": 7.447}, "sites": [["La", "4c", 0, 0.0619, 0.25], ["La", "4c", 0, 0.8535, 0.25], ["Pt", "4c", 0, 0.2281, 0.25], ["Pt", "8f", 0, 0.4321, 0.0339], ["Ga", "8f", 0, 0.3031, 0.5559]], "relaxed_in": "r²SCAN", "starting_structure": "a calculated one from the Alexandria database"}, "values": {"unscreened_plasma_energy_of_free_electrons_eV": 3.07, "least_unscreened_plasma_energy_over_polarisations_eV": 2.43, "polarisation_of_plasmon_and_onset": "along a", "lowest_plasmon_eV": 13.15, "interband_onset_eV": null, "reflectance_percent": {"450 nm": 46, "550 nm": 41, "633 nm": 50, "650 nm": 50}, "permittivity_at_633_nm": {"ε1": 0.63, "ε2": 15}, "dip_in_reflectance": {"wavelength_nm": 520, "reflectance_percent": 39}, "interband_ε2": {"0.5 eV": 92, "0.75 eV": 47, "1 eV": 31, "1.25 eV": 24, "1.5 eV": 18, "2 eV": 14, "3 eV": 18, "5 eV": 7.6}, "colour_CIELAB": {"L*": 71, "a*": 8, "b*": -3, "C*": 9}, "sunlight_absorbed_by_an_opaque_piece_percent": 45, "daylight_through_a_10_nm_film_percent": 33, "width_of_hyperbolic_range_eV": 0.0, "absorption_of_a_small_sphere_in_water_um2_per_um3": {"400 to 700 nm": 14, "700 to 1350 nm": 6.6}, "mean_interband_ε2_from_800_to_2500_nm": 38}, "ground_state": {"method": "r²SCAN", "program": "dft", "energy_above_hull_meV_per_atom": 0, "magnetic_order": "none"}, "notes_on_the_results": {"notes": ["The free electrons' plasma energy is 3.07 eV (3.7 along a, 2.4 along b and 2.9 along c). The plasmon is given for light polarised along a, where the crystal conducts best. That polarisation's ε₁ first rises through zero at 2.10 eV, but with an ε₂ of 9.5 that is too damped to count as a plasmon. The lowest zero that is sharp, or has little loss, is the plasmon at 13.15 eV.", "Up to 8 eV, the mean ε₂ of the transitions between bands has a local peak of 18 at 3.0 eV. For light polarised along a, the ε₂ of the transitions between bands is already over 1 at 0.3 eV, the lowest energy that is looked at, so no onset is given. A clear window, in which it stays under 1 just above the plasmon, is looked for only where the plasmon lies under 5 eV.", "At 633 nm, by axis, ε is −1.4 + 11i along a, −3.6 + 18i along b and 6.9 + 17i along c. Depending on the polarisation, it reflects 46% along a, 56% along b and 46% along c, a contrast of 10 points.", "Between 0.5 and 5 eV, a small sphere of it in water absorbs with its most prominent peak at 2.16 eV, where its cross-section for each volume is 17 μm² per μm³ and ε is 0.83 + 8.6i for the polarisation that absorbs most. By 5 eV that cross-section has risen further, to 68. The sphere's plasmon needs ε₁ near −3.5 and a small ε₂.", "From 1.27 eV to 2.17 eV, ε₁ is negative for one polarisation and positive for another, and that is the widest of several such stretches. But to count as hyperbolic it has to be larger in size than ε₂ in both, and no such range is 0.05 eV wide. Within that stretch it comes nearest at 1.80 eV, where ε is −3.8 + 13i along a, 1.3 + 20i along b and 7.1 + 16i along c."]}, "run_times": {"this_property": ["r²SCAN single point with independent-particle optics (14 atoms, 240 k-points, 120-point k-mesh for the optics, 267 bands, k·p interpolation between the k-points): 4.8 min on 4 vCPUs (AMD EPYC)."]}}